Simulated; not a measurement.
{"property": "adsorption energy", "adsorbate": "imidazole", "adsorbate_name": "imidazole", "adsorbate_formula": "C3H4N2", "surface": "Ru(0001), with a full layer of H in fcc hollows", "series": ["Adsorption of aromatic rings on Ru(0001), with a full layer of H in fcc hollows, changing the ring", "Adsorption of imidazole on Ru(0001), changing how the surface is ended"], "definition": "The energy of the slab with one adsorbate, less those of the relaxed clean slab and the free adsorbate, so that a negative one means binding. It has no zero-point, thermal or spin–orbit term.", "method": "Plane-wave PAW DFT, with a dipole correction and Gaussian smearing of 0.2 eV, extrapolated to none. r²SCAN+rVV10 relaxed the slabs at a cutoff of 570 eV with a shifted 2×2 mesh, and their energies are single points with a shifted 3×3 mesh. rev-vdW-DF2 and vdW-DF2 each relaxed the lowest structure and its references again, with no search of its own (so a looser form may be lower in it) and with the slab scaled to its own lattice, at 510 eV (570 for vdW-DF2). The free adsorbate is in a box, at Γ with 0.01 eV of smearing, relaxed from a conformer that the learned potential OrbMol chose. The DFT code's cutoffs are the middle of a smooth edge, and its single points have its search for lower electronic states. The slab's runs have no spin.", "slab": "The slab was cut from the bulk crystal, with 4 atomic layers. The lowest 2 are held at the bulk's places. Its cell has 64 Ru and 16 H, and one adsorbate on one side, which is 0.99 per nm².", "search": "The learned potential PET-MAD with D3 and another learned potential proposed poses from 240 starts and 48 further moves. DFT took a few steps in 10 trials, and went on to relax 4. The search was for the whole molecule, and didn't look for its reactions, whose products may lie much lower. Starts were put in contact, so a barrier may lie between the gas and a structure here.", "known_errors": "This sort of face wasn't checked against measurements. On others r²SCAN+rVV10 mostly bound small adsorbates too strongly, with mean errors of 23% for atoms, radicals and CO on bare metals, 31% for other molecules there and 41% on bare conducting compounds. Against the RPA on its own structures, on Cu, Ru, Mo and TiN, r²SCAN+rVV10 bound molecules more strongly by 0.42 eV on average (44%, in 38 cases), and atoms and radicals by 0.45 eV (12%, in 17). rev-vdW-DF2 did so by 21% and 13%. In 70 random cases, two searches that were at least as thorough as this one differed by over 0.05 eV in five (by up to 1.2 eV, or about 50%), and in a sixth only one of them found a minimum with the molecule whole. So a lower structure is missed in a few per cent or more. In 25 cases, 1.3 to 2 times the area moved the energy by 0.02 eV on average (1%), and 0.19 at most. On ten metallic faces two more held layers moved CO's and O's energies by 0.06 eV on average (2%), and by 0.13 at most.", "adsorption_energy_eV": {"r²SCAN+rVV10": -0.53, "rev-vdW-DF2": -0.43, "vdW-DF2": -0.4}, "agreement": "The 3 functionals agree on the sign. They span 0.13 eV, or 25% of r²SCAN+rVV10's value.", "log10_of_the_desorption_rate_per_s": {"about": "Only an estimate, which takes the binding energy for the barrier. Its prefactor of 1e16 per second is assumed, and could be off by two or three powers of ten. Each 0.1 eV of error in the energy is about another, and r²SCAN+rVV10 mostly binds too strongly, so the true rate is probably higher, and may lie outside the range. A reaction may come first.", "150 °C": {"r²SCAN+rVV10": 10, "range_over_the_functionals": [10, 11]}, "300 °C": {"r²SCAN+rVV10": 11, "range_over_the_functionals": [11, 12]}}, "in_r²SCAN+rVV10": {"geometry": {"about": "A bond here is a distance within 0.4 Å of the sum of two covalent radii, or 0.3 Å with H.", "binding": "No atom of it is within bonding distance of the surface, and it has no ordinary hydrogen bond.", "pair_that_comes_nearest_to_a_bond_ang": {"adsorbate C to surface Ru": 3.62}, "height_of_its_lowest_N_over_the_outermost_Ru_ang": 3.59, "largest_move_in_the_slab_but_for_H_ang": {"Ru": 0.01}, "shortest_distance_to_its_periodic_images_ang": 6.76}, "parts_of_the_energy_eV": {"straining_the_slab": 0.0, "straining_the_adsorbate": 0.0, "joining_the_two_in_those_shapes": -0.53}, "rVV10's_term_within_the_whole_eV": -0.34, "bader_charges_e": {"net_on_the_adsorbate's_atoms": 0.04}, "dipole_of_the_free_adsorbate_debye": 3.76, "work_function_clean_and_covered_eV": [5.08, 4.78], "d_band_centre_of_the_clean_site_from_the_fermi_level_eV": {"Ru": -1.82}, "other_relaxed_structures": [{"binding": "1 of its N is bonded to 1 Ru of the surface.", "closest_bonds": ["adsorbate N (which had bonds to 2 C) to surface Ru (which had 3 H among its neighbours), 2.37 Å"], "energy_from_the_same_zero_eV": -0.53}], "structure": {"about": "In Å, from the slab's nearest atom, with z along the outward normal.", "cell_ang": [[10.788, 0.0, 0.0], [-5.394, 9.343, 0.0], [0.0, 0.0, 28.0]], "adsorbate": ["C 0.48 -1.55 2.61", "C -0.65 -0.76 2.65", "N -0.18 0.53 2.65", "C 1.18 0.47 2.58", "N 1.60 -0.77 2.57", "H 0.53 -2.62 2.61", "H -1.70 -0.99 2.68", "H -0.75 1.36 2.62", "H 1.79 1.36 2.57"], "nearest_atoms_of_the_slab": ["H 0.00 0.00 0.00", "H 1.35 -2.36 0.01", "H 1.35 2.35 0.02", "H -1.35 2.33 0.02", "H 2.70 0.00 0.01", "H -2.70 -0.01 0.02", "H -1.37 -2.36 0.02", "H 0.00 -4.67 0.02", "H 4.04 2.33 0.02", "Ru 1.35 0.77 -1.01", "Ru 0.00 -1.56 -1.01", "Ru -1.35 0.77 -1.02", "H -4.05 -2.34 0.02", "Ru 2.69 -1.56 -1.02", "H 4.05 -2.35 0.02", "Ru -2.70 -1.56 -1.02"]}}, "as_the_other_functionals_relaxed_it": {"rev-vdW-DF2": {"lattice_longer_by_percent": 0.5, "distance_from_its_C_to_Ru_ang": 3.68}, "vdW-DF2": {"lattice_longer_by_percent": 3.6, "distance_from_its_C_to_Ru_ang": 3.81}}, "orbital_levels_from_the_vacuum_eV": {"about": "An empty level within 1.2 eV of the vacuum is left out.", "r²SCAN+rVV10": {"free_adsorbate": {"highest_filled": -5.85}}}, "runs_below": "They are those on the slab with its adsorbate, and any that ran out of memory. The references' had like inputs, and are left out with their warnings. The first steps were stopped after six on purpose, which the DFT code can call a failure.", "run_times": ["relaxations with a learned potential, and not DFT (89 atoms): 26 s on one shared H100.", "search for poses with the learned potential PET-MAD-S 1.6.0 and D3 (89 atoms): 721 s on 16 vCPUs (Intel Xeon).", "r²SCAN+rVV10 first steps from several poses in the DFT code, 3 runs (89 atoms): 717 to 1,674 s each on 8 vCPUs (AMD EPYC, Intel Xeon).", "r²SCAN+rVV10 relaxation, 4 runs (89 atoms): 95 to 1,765 s each on 8 vCPUs (AMD EPYC, Intel Xeon).", "r²SCAN+rVV10 single point, 4 runs (89 atoms): 354 to 862 s each on 8 vCPUs (AMD EPYC, Intel Xeon).", "rev-vdW-DF2 relaxation (89 atoms): 578 s on 8 vCPUs (AMD EPYC).", "rev-vdW-DF2 single point (89 atoms): 209 s on 8 vCPUs (Intel Xeon).", "vdW-DF2 relaxation (89 atoms): 705 s on 8 vCPUs (AMD EPYC).", "vdW-DF2 single point (89 atoms): 137 s on 8 vCPUs (AMD EPYC)."]}